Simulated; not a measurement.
{"formula": "Ti2Se2S", "space_group": "R-3m", "property": "band gap", "method": {"name": "HSE06, without phonons or spin–orbit coupling", "program": "dft", "known_error": "In our tests HSE06 closed several narrow gaps, of up to 0.3 eV, and an optical one of 0.75 eV. A zero can also be false where the real crystal has a lower symmetry."}, "notes": ["The calculation keeps the crystal's symmetry, so it could miss a gap that needs orbitals or charges to order, or atoms to pair."], "values": {"band_gap_eV": 0.0}, "structure": {"cell": {"a": 3.527, "c": 26.632}, "sites": [["Ti", "6c", 0, 0, 0.3852], ["Se", "6c", 0, 0, 0.2237], ["S", "3a", 0, 0, 0]], "relaxed_in": "r²SCAN+rVV10", "starting_structure": "a calculated one from the Alexandria database"}, "ground_state": {"method": "r²SCAN+rVV10", "program": "dft", "energy_above_hull_meV_per_atom": 73, "band_gap_eV": 0.0, "magnetic_order": "none"}, "run_times": {"this_property": ["HSE06 single point with band energies (5 atoms, 169 k-points, bands at 5 k-points): 13 s on 16 vCPUs (AMD EPYC).", "HSE06 single point (5 atoms, 169 k-points): 10 s on 16 vCPUs (AMD EPYC).", "Together these used 6.1 vCPU-minutes."]}}